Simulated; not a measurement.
{"formula": "Cs2EuP4O12", "space_group": "I-4", "property": "relaxed structure and formation energy", "method": {"name": "r²SCAN", "program": "dft", "known_error": "On oxides and halides in our tests, it missed measured formation enthalpies by 0.07 eV per atom and volumes by 1% on average. Its competing phases and elements may have used any of our builds. Put on one zero, their energies agreed within 0.13 meV per atom in nine of ten, but about one magnetic run in fifty ended in another state."}, "notes": ["The hull is built from a list of measured and predicted phases of these elements, in the same method. Most of those were relaxed by a learned potential and then loosely by DFT, which in a few left the potential's cell as it was.", "A label such as O1 counts that element's sites, in the structure's order.", "The formation energy is relative to bcc Cs, distorted bcc Eu (antiferromagnetic in r²SCAN), black P (measured enthalpies usually start from red P or else from white P, which lies higher) and O₂ molecules.", "Our list of phases has no other structure of this formula, so none was compared.", "r²SCAN can make the volume of a compound of divalent Eu 5% too small.", "r²SCAN can choose the wrong magnetic order, or give one to a crystal that really has none."], "caution": "Some of these results are doubtful; see the notes after them.", "structure": {"cell": {"a": 7.819, "c": 10.532}, "sites": [["Cs", "4e", 0, 0, 0.1742], ["Eu", "2c", 0, 0.5, 0.25], ["P", "8g", 0.1594, 0.205, 0.5245], ["O", "8g", 0.0397, 0.8147, 0.5659], ["O", "8g", 0.1413, 0.6804, 0.0565], ["O", "8g", 0.183, 0.7406, 0.3561]], "relaxed_in": "r²SCAN", "before_relaxation": {"source": "a guess, made by putting other elements into another crystal's structure, and relaxing or resizing it with learned potentials", "space_group": "I-4", "cell": {"a": 7.814, "c": 10.363}, "sites": [["Cs", "4e", 0, 0, 0.1753], ["Eu", "2c", 0, 0.5, 0.25], ["P", "8g", 0.1627, 0.2026, 0.5224], ["O", "8g", 0.035, 0.8134, 0.5664], ["O", "8g", 0.1461, 0.6829, 0.0625], ["O", "8g", 0.1822, 0.7351, 0.3575]]}}, "values": {"formation_energy_eV_per_atom": -2.568, "energy_above_hull_meV_per_atom": 18, "cohesive_energy_eV_per_atom": 5.26, "band_gap_eV": 1.04, "gap_is_direct": true, "least_direct_gap_eV": 1.04, "density_g_per_cm3": 3.78, "volume_Å3_per_atom": 16.94, "magnetic_order": "ferromagnetic", "kind_of_order_is_decided_in_this_method": false, "net_moment_μB_per_formula_unit": 7.0, "dimensions_of_bonding": 3, "is_polar": false, "nearest_neighbours_Å": {"P–O": 1.48, "Eu–O": 2.61, "Cs–O": 3.0}, "neighbours": {"Cs": "10 O (8 at 3.00 to 3.14 and 2 at 3.66 Å) and 1 Cs at 3.67 Å [2 more O at 4.23 Å]", "Eu": "8 O (4 at 2.61 and 4 at 2.71 Å) [EuO₈ triangular dodecahedron]", "P": "4 O (1 at 1.48, 1 at 1.49 and 2 at 1.62 Å)", "O1": "2 P at 1.62 Å (128° apart) and 1 Cs at 3.11 Å", "O2": "1 P at 1.48 Å, 1 Eu at 2.71 Å and 2 Cs at 3.00 and 3.66 Å", "O3": "1 P at 1.49 Å, 1 Eu at 2.61 Å and 2 Cs at 3.13 and 3.14 Å"}, "shortest_distances_of_other_pairs_Å": {"Cs–P": 3.77, "Cs–Eu": 3.99}, "lowest_mixture_of_other_formulas": [{"formula": "CsPO3", "space_group": "P2_1/c", "share_of_atoms": 0.461, "formation_energy_eV_per_atom": -2.452, "structure_is_from": "the Materials Project"}, {"formula": "Eu2P3O10", "space_group": "Cm", "share_of_atoms": 0.296, "formation_energy_eV_per_atom": -2.863, "structure_is_by_analogy": true}, {"formula": "CsEuP4O12", "space_group": "P2_1/c", "share_of_atoms": 0.237, "formation_energy_eV_per_atom": -2.568, "structure_is_from": "the Materials Project"}, {"formula": "P", "share_of_atoms": 0.007}], "energy_above_that_mixture_meV_per_atom": 18}, "notes_on_the_results": {"notes": ["DFT reaches this structure both by itself and after a learned potential has taken the relaxation's first steps. No distortion of lower symmetry was looked for, except any that an order of spins or orbitals brings, so the crystal may be unstable against one.", "Through its 8 O, Eu shares corners with 8 P. Through its 4 O, P shares corners with 2 Eu and 2 P (P–O–P 128°). That count leaves out Cs.", "The relaxed crystal is itself among the listed phases, one built by analogy with a form of Rb₂SrP₄O₁₂.", "The magnetic order is undecided, since the lowest states are too close to rank with confidence. The spins lie 7.6 Å or more apart and hardly couple, so they would be paramagnetic at all but the lowest temperatures.", "The band gap is direct, at Γ. Both edges of the gap belong to the majority spin. r²SCAN puts europium's filled 4f states too high, so the real gap may be much wider than r²SCAN's."]}, "run_times": {"relaxation_and_ground_state": ["The learned potential PET-OMat, first guess at the structure, which DFT may not use (19 atoms): 11 s on 4 vCPUs (AMD EPYC).", "r²SCAN single point, 4 runs (19 atoms, spin-polarised): from 14 s (3×3×3 k-mesh, light settings) to 22 s (3×3×3 k-mesh) on 4 vCPUs (Intel Xeon), summing to 74 s.", "r²SCAN single point, 5 runs (spin-polarised): from 9 s (38 atoms, 16 k-points, light settings) to 1.8 min (38 atoms, 64 k-points) on 16 vCPUs, summing to 3.0 min.", "r²SCAN relaxation, 2 runs (19 atoms, spin-polarised): 11 s (3×3×3 k-mesh, 5 steps) and 19 s (4×4×4 k-mesh, 7 steps) on 16 vCPUs (AMD EPYC).", "r²SCAN single point with band energies, 2 runs (19 atoms, 128 k-points, spin-polarised): 12 s (bands at 3 k-points) and 46 s (bands at 44 k-points) on 16 vCPUs.", "Together these used 77 vCPU-minutes."]}}